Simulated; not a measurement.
{"formula": "LaZr2F11", "space_group": "Ibam", "property": "surface energy and band edges", "of": {"face": "(1 0 0)", "termination": "2 F, with ZrF at 1.03 Å beneath it as cut"}, "method": {"name": "r²SCAN on a slab, with HSE06 for the band edges that are marked so", "program": "dft", "known_error": "In our tests on ten faces, ionisation energies were on average 0.4 eV off in HSE06 and 0.8 in r²SCAN, and up to 1.1 and 1.7 too low (MgO), and seven faces' affinities 0.3 and 0.4 eV off on average, and up to 0.9 and 1.2; the surface energy is untested."}, "notes": ["The band edges are the crystal's own, and leave out the face's states in the gap.", "The cut isn't flat, but goes round some atoms.", "The cut breaks 7.1 La–F (2.43 Å) and 3.5 Zr–F (2.11 Å) bonds per nm², for the two new faces together.", "The slab is bare and stoichiometric. A learned potential (PET-OMat) chose its cut and starting positions, from which r²SCAN relaxed it, with its middle held. A reconstruction may have been missed.", "The remaining notes are on the crystal's structure and ground state.", "The gap of a halide in r²SCAN is typically 25 to 35% too narrow, by our tests."], "caution": "Some of these results are doubtful; see the notes after them.", "values": {"surface_energy_J_per_m2": 0.62, "ionisation_energy_eV": 10.33, "electron_affinity_eV": 3.61, "ionisation_energy_hse06_eV": 11.52, "electron_affinity_hse06_eV": 3.22, "gap_at_face_eV": 6.23, "filled_surface_states_above_valence_top_eV": 0.48, "tensile_surface_stress_averaged_over_directions_N_per_m": 0.1, "outer_atoms_move_out_from_slab_middle_A": {"F": 0.07}}, "structure": {"cell": {"a": 7.811, "b": 10.144, "c": 11.139}, "sites": [["La", "4a", 0, 0, 0.25], ["Zr", "8j", 0.1317, 0.3195, 0], ["F", "4d", 0.5, 0, 0], ["F", "8j", 0.1306, 0.7197, 0], ["F", "16k", 0.1027, 0.1869, 0.1353], ["F", "16k", 0.2371, 0.0772, 0.3725]], "relaxed_in": "r²SCAN", "starting_structure": "a calculated one from the Materials Project", "slab": {"atoms": 140, "thickness_A": 19.5, "surface_cell": {"a": 10.14, "b": 11.14, "gamma": 90.0}}}, "ground_state": {"method": "r²SCAN", "program": "dft", "energy_above_hull_meV_per_atom": 11, "magnetic_order": "none"}, "notes_on_the_results": {"notes": ["The gap is wider than any in our tests, so the band edges may be off by more than in those.", "The surface stress isn't converged with thickness: a thinner slab gives -0.2 N/m."]}, "run_times": {"this_property": ["The learned potential PET-OMat, first guess at the structure, which DFT may not use (28 atoms): 9 s on 4 vCPUs (AMD EPYC).", "The learned potential PET-OMat, screening and relaxations of candidate slabs, 5 runs: from 4.2 min (at most 128 atoms, 1 face) to 17 min (at most 128 atoms, 13 faces) on 16 vCPUs (AMD EPYC), summing to 41 min.", "r²SCAN relaxation in a fixed cell, 4 runs (4 k-points, cell with vacuum): from 45 s (84 atoms, 8 steps) to 1.7 min (112 atoms, 10 steps) on 16 vCPUs (AMD EPYC), summing to 5.3 min.", "r²SCAN single point, 13 runs: from 13 s (28 atoms, 28 k-points) to 9.3 min (84 atoms, 49 k-points, cell with vacuum) on 16 vCPUs (AMD EPYC), summing to 26 min.", "r²SCAN single point, 3 runs (28 atoms, 36 k-points): 18 to 35 s each on 4 vCPUs (AMD EPYC), summing to 77 s.", "r²SCAN single point with band energies (140 atoms, 4 k-points, bands at 12 k-points, cell with vacuum): 1.9 min on 16 vCPUs (AMD EPYC).", "r²SCAN single point with band energies, 2 runs (28 atoms, bands at 1 k-point): 12 s (16 k-points) and 14 s (3×3×3 k-mesh) on 4 vCPUs (AMD EPYC).", "HSE06 single point with band energies (28 atoms, 16 k-points, bands at 1 k-point): 20 s on 16 vCPUs (AMD EPYC).", "HSE06 single point (84 atoms, 4 k-points, cell with vacuum): 2.4 min on 16 vCPUs (AMD EPYC).", "Together these used 21 vCPU-hours.", "These runs were for 5 cuts of its faces together."]}}